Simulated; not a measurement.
{"film": "HfSi", "face": "HfSi(210)", "precursor": "Hf(N(CH3)2)4", "co_reactants": ["SiH3Cl"], "about": "A calculated cycle of thermal atomic layer deposition (ALD), in growth on one face of the film itself, so it says nothing of nucleation on another material. Its values are calculated, and use a measurement only where they say so. The precursor and the process may never have been tried, and volatility wasn't calculated. * marks an adsorbed species, (g) a gas and (s) a solid. Formulas show which atoms are joined, and no multiple bonds.", "caveat": "In rev-vdW-DF2's tests of this slab with Cl, CO and an adatom, a finer k-mesh than the energies' moved an energy of adsorption by up to 0.004 eV (0.2%), a wider cell (where the site was the same) by 0.009 eV (0.5%), and more held layers by 0.07 eV (4.1%), where the percentages are of those energies' mean size.", "series": ["Thermal ALD on HfSi(210) with SiH3Cl, in which the metal's precursor changes", "Thermal ALD on HfSi(210) from Hf(N(CH3)2)4, in which the co-reactant changes", "Thermal ALD from Hf(N(CH3)2)4 and SiH3Cl, in which the film or its face changes"], "conditions": "Hf(N(CH3)2)4 at 10 Pa for 2 s, then SiH3Cl at 100 Pa for 10 s, each followed by 5 s in vacuum.", "method": {"slab": "The slab was cut from the crystal at rev-vdW-DF2's lattice (a = 6.878, b = 3.778, c = 5.234 Å), and is 6.0 Å thick, with its lowest 42% of atoms held and Si outermost. In rev-vdW-DF2 it had the lowest surface energy of 39 endings of 9 low-index faces that aren't polar, each in its smallest cell, at chemical potentials midway between those of the film's equilibria with its two neighbouring solids.", "dft": "Plane-wave PAW DFT in our DFT code. Each adsorbed fragment and each step was calculated alone on a slab about 11 to 14 Å wide. Learned potentials proposed poses and paths, and rev-vdW-DF2 gave the structures and the adsorbates' harmonic vibrations. r²SCAN+rVV10, optB88-vdW and RPBE are single points on those. optB88-vdW is close kin to rev-vdW-DF2, so their agreement shows little. RPBE has no dispersion, and can leave a molecule unbound on those structures, which acts as a false barrier to its landing, so its kinetics means little for bulky precursors.", "network": "The steps were listed by rule: the loss of each ligand, the scissions of small fragments, chosen transfers of H and of ligands, and the ways to volatile products. A step outside that list may be faster. A metal complex or silane that any of our cycles doses is taken only in the pose in which it lands, even where a step makes it on the face. Some have a form that is lower by 0.2 to about 2 eV, so such a step can be far too slow. A larger ligand breaks down only by the one or two routes that a rough search with the learned potential PET-MAD found easiest, and takes H in one order. That choice matters: for one Ru precursor, adding other cycles' carbon fragments cut the growth 7 to 600 times, and the precursor's own deposition thousands of times.", "rates": "Harmonic transition-state theory, on the adsorbates' own modes less a saddle's lowest, with those under 50 cm⁻¹ raised to that, and ideal gases with their full entropy. There's no tunnelling, and equivalent paths count once. Diffusion and a molecule's landing in its adsorbed state are assumed to have no barrier. An atom joins or leaves a solid, with no barrier, as a bare adatom. On a flat face a lone one usually lies well above the solid, so the last ligand may leave more easily at a real step or island. A metal atom can also do so with one of the face's O, as at a kink, and in a further run with one halogen. Either can give etching, which may or may not be real. Where DFT's layers of a compound film's own elements, or of Al or Zn, gather into islands, atoms also pass straight between those and the solids, which can speed etching as well as growth, though a step's values are a lone adatom's. Other atoms first have to leave theirs.", "simulation": "Our own mean-field rate equations, with 15 sites a nm² and nothing fitted to measurements, ran from the clean face for up to 100 cycles. Residues can go on building up for thousands, so even a growth that isn't marked as still changing may later fall, or stop. By-products never return, one with a metal, Si or B but no C or H leaves no faster than its vapour pressure in that functional allows (where it isn't also a reactant, and the calculated solids and 100 Pa of O2 can make it up; RPBE's is often many powers of ten above the others', and can give false etching), and the face keeps its structure. In a cycle, residues stay on top and block the face, and a solid that their chemical potentials favour is only noted. The precursor was also run by itself, on the steps that all its cycles on this face share, and once more with its metal's carbides, nitrides, oxides and phosphides free to grow and one atomic layer of the film within reach. Any carbon of its own can also become graphite, with no barrier, in a third such run, and in no other. In those three its own O, and its N except on a nitride, are crowded as its other fragments are. No other solid has a surface of its own, so the model can miss the growth of an oxide that ends a real window. The cycles ended sooner only where they repeated exactly, or were very slow to integrate. Any others are marked as still changing if their deposit varied by over 5% plus 0.005 atoms a nm² in the last 30, unless they swing. A swing's mean can depend on the time steps. The metal and each calculated compound of the film's two elements can grow, with no barrier to nucleation or to mixing, though a bare metal atom reaches a compound only through its pure solid, and one atomic layer of the earlier film can react in each cycle, or in the whole of a reactant's run by itself. Many windows rest on that depth. Si or B that nothing takes up stays adsorbed, so its dose limits itself by assumption. Bare foreign adatoms that are under 1e-20 a site name no solid, unless the face also holds islands of them, or bare carbon chains.", "crowding": "A fragment's binding weakens as in DFT's layers of it, or of one with the same two or more atoms other than H, and steeply beyond the densest, which a small cell can make too sharp for a large ligand. Any other, and NH3, is raised by the layer's spreading pressure times its van der Waals footprint, and if it's volatile by at most its binding. Any attraction in DFT's layers is left out, unless single atoms gather into islands. A gas with a calculated vapour pressure counts as volatile above 1e-4 Pa, a sharp switch that can itself start or stop the growth. Only this cycle's own layers lend their curves, so another cycle on this face may crowd the same fragment differently. A molecule that may lie on top of the layer takes almost no room, so one that evaporates slowly can pile up past a layer. A metal complex's saddle is raised as its reactants are, and any other by the mean of its two sides. There are no hydrogen bonds between unlike species, so NH3 and H2O are hindered too much. In 5678 of our rev-vdW-DF2 calculations of a fragment or a saddle in a layer of another, made after this rule was chosen, the mean rise was 0.52 eV, and 0.80 eV by this rule, whose mean error was 0.50 eV (77% of the rises' mean size). 40% of those layers were of O, CO, Cl or F, and 75% on pure metals. A full layer can jam, since a step's products need their whole size in it, which can give a false lack of growth. Growth can be very sensitive to those sizes: making one residue 7% smaller cut one cycle's a hundredfold, and giving fragments that differ only in H their own sizes, in place of one, moved some onsets by over 200 K, in several functionals alike. The model also assumes that H crowds only H, that bare metal atoms crowd only each other, that a co-reactant's own O, N, halogen, Si, B, Al or Zn species crowd only each other (but for O beside a halide or oxide precursor), and that all the rest crowd each other. In DFT's layers those groups do crowd each other. The assumption stands in for a real layer's defects and for reactions on top of it, so the groups' amounts can add up to more than a real face holds. One further run has a single group. Where a layer was calculated in two cells, and its lone fragment binds more strongly in the wider one than in the narrower, that gain is left out, as is any smaller repulsion."}, "checks_against_measurements": ["This model missed our pass mark against published processes (70% of each outcome right, and temperatures within 50 K, better than guessing their median and 75% in order). So did an earlier version, whose cases guided its changes. It ran at its own doses, on flat faces, and is fitted to no case, but wasn't built blind to any. Growth counted, self-limited or not, at any temperature that the paper tried, unless one foreign solid stayed favoured. The figures are rev-vdW-DF2's. Its new cases are too few for a pass. Of 6 processes that grew the metal, it grew it in 3, but all of those are just old cases with one more dose. In 6 that grew an oxide or a nitride, it grew no metal, but nothing else either. For 7 precursors, its temperatures of decomposition were a mean 219 K from the published ones (42% of the absolute temperature; +162 K with its sign), or 120 K (23%; +40 K) if their carbon can become graphite, against 85 K for guessing their median. Many of the published ones are only upper bounds, and one is disputed. On the old cases, which are no test of the changes, it grew the metal in 19 of the 24 that did (RPBE in 4, and rev-vdW-DF2 in 2 if every adsorbate crowds every other), and wrongly in 3 of the 11 that didn't. It was off by 78 K (16%; +58 K) in 18 lowest reported temperatures of growth, against 47 K for guessing, and by 267 K (50%; +255 K) in 8 of decomposition, or 126 K (24%; +37 K) with graphite, against 86 K. Temperatures outside 50 to 650 °C count as those ends, and without graphite 9 of the 15 precursors didn't decompose below 650 °C. Most of the processes that grew the metal burn the ligands of Ru, Rh or Ir, and none confirms the model's growth from a chloride, or of a silicide or an aluminide.", "The model also missed our pass mark on published processes for Co, Cu, Ni, Pt, W and four nitrides, with no silicide or aluminide among them. They were listed beforehand, but the model was then changed after runs on closely related cycles, and a few weren't calculated. In rev-vdW-DF2 it grew the metal in 13 of 15 that did (7 if every adsorbate crowds every other, and 4 in RPBE), though two of those were only a Cu precursor's own decomposition. The count stayed at 13 until more of nitrogen's steps were added, which made it 14, but that came after these results had been seen, so the gain is no test. It grew the metal in just 2 of 12 more that had been set aside as poorer tests. It grew a conducting nitride in 2 of 10 that did, and only from 450 °C. Of 28 that gave an oxide, another nitride or nothing, it wrongly grew the conductor in 11 (4 with that crowding), and nothing in 14. With O₂ or O₃ as the only co-reactant, all 12 processes of Co, Cu, Ni and W really gave oxides, but it gave the metal in 7. It was off by a mean 122 K (23% of the absolute temperature; +89 K with its sign) in 11 lowest reported temperatures of growth, most of all on the nitrides, against 79 K for guessing their median. In 11 temperatures of decomposition, many only bounds and none on Cu or Ni, it was off by 264 K (51%; +264 K), or 135 K (26%; +84 K) with graphite, against 66 K. Those figures count as 650 °C the 2 that didn't grow below that, and the 7 that didn't decompose (1 with graphite).", "Against the tabulated enthalpies of 26 whole reactions of 12 precursors (halides, carbonyls and RuO₄), for each molecule of precursor, the mean absolute error was 1.57 eV (47% of the mean size) in rev-vdW-DF2, 1.59 (47%) in r²SCAN+rVV10, 1.94 (57%) in optB88-vdW and 1.76 (52%) in RPBE. Every one was too far uphill in every method, so the methods' spread doesn't show this error. VASP repeated three of them in all but RPBE, and was a further 0.05 to 0.36 eV uphill (2% to 13% of the error). In rev-vdW-DF2, 93 differences between them of over 0.3 eV (5.1 on average) were 15% off, and 95% had the right sign. So rev-vdW-DF2 missed our pass mark (0.5 eV and 15%). For 3 that burn two precursors' ligands, the mean absolute error was 5.53 eV (8.9% of the mean size) in rev-vdW-DF2, 4.46 (7.1%) in r²SCAN+rVV10, 5.67 (9.1%) in optB88-vdW and 4.88 (7.8%) in RPBE. So rev-vdW-DF2 missed our pass mark (the same).", "Against 15 barriers of small molecules on Ru, Rh, Ir and NiAl, derived from measurements (three are those of functionals that match molecular beams, one of them RPBE), the mean absolute error was 0.41 eV (46% of the mean size) in rev-vdW-DF2, 0.50 (55%) in r²SCAN+rVV10, 0.35 (39%) in optB88-vdW and 0.16 (18%) in RPBE. On average rev-vdW-DF2 put the 7 from the gas 0.56 eV (77%) too low, the 5 splittings on the surface 0.29 eV (31%) too low and the 3 recombinations 0.28 eV (22%) too high. In rev-vdW-DF2, 29 differences between them of over 0.2 eV (0.87 on average) were 58% off, and 86% had the right sign. So rev-vdW-DF2 missed our pass mark (0.2 eV and 25%, with differences under 50% off and 85% right in sign). RPBE met it. Trends between faces are barely tested. No measured case had a halogen, a precursor or a large ligand, or was on Mo or a silicide.", "Against 9 binding energies of H, O and small molecules on Ru, Rh and Ir, derived from measurements, the mean absolute error was 0.33 eV (29% of the mean size) in rev-vdW-DF2, 0.49 (43%) in r²SCAN+rVV10, 0.33 (29%) in optB88-vdW and 0.29 (25%) in RPBE. In rev-vdW-DF2, all of them were too strong. RPBE's error is mostly that of NH₃ and two alkanes, which it binds too weakly or not at all. In rev-vdW-DF2, 7 differences between them of over 0.2 eV (0.61 on average) were 25% off, and 100% had the right sign. So rev-vdW-DF2 missed our pass mark (0.2 eV and 25%, with differences under 50% off and 85% right in sign). Trends between faces are barely tested. No measured case had a halogen, a precursor or a large ligand, or was on Mo or a compound."], "this_network": {"fragments": 76, "steps": {"with a saddle": 113, "with no saddle on their lowest proposed path": 1, "with an estimated top": 2, "dropped, since a fragment of theirs falls apart by itself": 2, "left out for want of a value": 1}, "layers": 18, "left_out": ["SiCl* + H* → HCl* + Si*"]}, "how_steps_are_given": "Each functional's list is the reaction energy and the barrier (electronic, in eV), and log10 of the rate constant per second at 200, 300 and 400 °C. All are for the bare face, and count from reactants that lie apart, so crowding changes them. A rate is the constant times each reactant's coverage, and a landing's is for one site at its dose's pressure. The bonds and the prefactor are rev-vdW-DF2's, and the prefactor goes with the electronic barrier at 300 °C. The lists of fastest steps rank only scissions, chosen transfers and desorption, and not additions or most other reverse steps, which may be faster.", "cycle": {"simulation": "rev-vdW-DF2's at 250 °C", "outcome": "unlimited growth, off the film's composition, with solid C favoured; the precursor by itself deposits more if its residues can form HfC", "its last cycle's balance for each Hf atom, to two figures, without traces but with side reactions, which an endless supply of gas can make huge": "0.99 Hf(N(CH3)2)4(g) + 3.3 SiH3Cl(g) → HfSi2(s) + 0.46 SiH2Cl2(g) + 3.9 CH3NCH2(g) + 0.81 SiCl2(g) + 0.09 HCN(g) + 6.3 H2(g) + 0.71 HCl(g)", "route": "One closed route along that cycle's net flows, for one unit of HfSi2. Others run beside it, so its net reaction needn't be the balance.", "net": {"reaction": "Hf(N(CH3)2)4(g) + 4 SiH3Cl(g) → HfSi2(s) + 4 CH3NCH2(g) + 2 SiCl2(g) + 8 H2(g)", "electronic energy, and free energy at 200, 300 and 400 °C with each gas at 1 bar, in eV": {"rev-vdW-DF2": [7.19, 0.76, -0.38, -1.54], "r²SCAN+rVV10": [8.55, 2.12, 0.98, -0.18], "optB88-vdW": [7.66, 1.22, 0.08, -1.07], "RPBE": [6.73, 0.29, -0.85, -2.0]}, "agreement": "The functionals disagree on the sign at 300 °C, where they differ by up to 1.83 eV, or 320% of its mean size."}, "doses": [{"dose": "Hf(N(CH3)2)4", "sum": "Hf(N(CH3)2)4(g) → Hf(CH3NCH2)(N(CH3)2)* + 2 CH3NCH2(g) + 3/2 H2(g)", "steps": [{"step": "Hf(N(CH3)2)4(g) → Hf(N(CH3)2)4*", "rev-vdW-DF2": [-2.79, 0.0, 3.6, 3.6, 3.6], "r²SCAN+rVV10": [-3.09, 0.0, 3.6, 3.6, 3.6], "optB88-vdW": [-2.88, 0.0, 3.6, 3.6, 3.6], "RPBE": [0.2, 0.2, -10.2, -9.6, -9.1]}, {"step": "Hf(N(CH3)2)4* → Hf(N(CH3)2)3* + N(CH3)2*", "rev-vdW-DF2": [-0.46, 8.5, 9.3, 9.9], "r²SCAN+rVV10": [-0.4, 8.0, 8.9, 9.5], "optB88-vdW": [-0.47, 8.5, 9.3, 9.8], "RPBE": [-1.03, 0.25, 10.5, 11.0, 11.3], "bonds_at_the_saddle": "Hf–N 3.17 Å", "log10_prefactor": 13.1}, {"step": "Hf(N(CH3)2)3* → Hf(N(CH3)2)2* + N(CH3)2*", "rev-vdW-DF2": [0.84, 1.38, -0.5, 2.0, 3.8], "r²SCAN+rVV10": [0.99, 1.57, -2.6, 0.3, 2.4], "optB88-vdW": [0.89, 1.34, -0.1, 2.4, 4.1], "RPBE": [0.78, 1.11, 2.3, 4.4, 5.8], "bonds_at_the_saddle": "Hf–N 3.79 Å", "log10_prefactor": 14.1}, {"step": "Hf(N(CH3)2)2* → Hf(CH3NCH2)(N(CH3)2)* + H*", "rev-vdW-DF2": [0.06, 0.65, 7.2, 8.2, 8.9], "r²SCAN+rVV10": [0.03, 0.69, 6.7, 7.8, 8.5], "optB88-vdW": [0.06, 0.69, 6.8, 7.8, 8.6], "RPBE": [0.14, 0.75, 6.1, 7.3, 8.1], "bonds_at_the_saddle": "C–H 1.56 Å", "log10_prefactor": 13.9}, {"step": "N(CH3)2* → CH3NCH2* + H*", "times": "2", "rev-vdW-DF2": [0.18, 0.87, 4.3, 5.6, 6.6], "r²SCAN+rVV10": [0.19, 0.95, 3.5, 5.0, 6.0], "optB88-vdW": [0.33, 0.95, 3.4, 4.9, 6.0], "RPBE": [0.66, 1.19, 0.9, 2.8, 4.2], "bonds_at_the_saddle": "C–H 1.74 Å", "log10_prefactor": 13.3}, {"step": "CH3NCH2* → CH3NCH2(g)", "times": "2", "rev-vdW-DF2": [1.7, 1.7, 0.5, 3.5, 5.6], "r²SCAN+rVV10": [1.79, 1.79, -0.5, 2.7, 4.9], "optB88-vdW": [1.64, 1.64, 1.0, 4.0, 6.0], "RPBE": [0.64, 0.64, 11.8, 12.8, 13.1], "log10_prefactor": 18.4}, {"step": "2 H* → H2*", "times": "3/2", "rev-vdW-DF2": [0.09, 0.67, 6.5, 7.7, 8.6], "r²SCAN+rVV10": [0.1, 0.71, 6.1, 7.4, 8.3], "optB88-vdW": [0.05, 0.66, 6.6, 7.8, 8.6], "RPBE": [-0.03, 0.62, 7.1, 8.2, 9.0], "bonds_at_the_saddle": "H–H 1.29 Å", "log10_prefactor": 13.6}, {"step": "H2* → H2(g)", "times": "3/2", "rev-vdW-DF2": [0.38, 0.38, 11.0, 11.6, 11.9], "r²SCAN+rVV10": [10.4, 11.1, 11.5], "optB88-vdW": [0.37, 0.37, 11.2, 11.7, 12.1], "RPBE": [0.18, 0.18, 13.0, 13.1, 13.1], "log10_prefactor": 14.9}]}, {"dose": "SiH3Cl", "sum": "Hf(CH3NCH2)(N(CH3)2)* + 4 SiH3Cl(g) → HfSi2(s) + 2 CH3NCH2(g) + 2 SiCl2(g) + 13/2 H2(g)", "steps": [{"step": "Hf(CH3NCH2)(N(CH3)2)* → Hf(N(CH3)2)* + CH3NCH2*", "rev-vdW-DF2": [1.18, 1.65, -3.5, -0.4, 1.8], "r²SCAN+rVV10": [1.4, 1.91, -6.2, -2.7, -0.2], "optB88-vdW": [1.33, 1.68, -3.8, -0.6, 1.6], "RPBE": [1.46, 1.46, -3.0, -0.3, 1.7], "bonds_at_the_saddle": "Hf–N 3.72 Å", "log10_prefactor": 14.1}, {"step": "Hf(N(CH3)2)* → Hf(CH3NCH2)* + H*", "rev-vdW-DF2": [0.21, 0.85, 6.1, 7.5, 8.5], "r²SCAN+rVV10": [0.22, 0.9, 5.6, 7.1, 8.1], "optB88-vdW": [0.23, 0.85, 6.2, 7.6, 8.5], "RPBE": [0.03, 0.59, 8.9, 9.8, 10.5], "bonds_at_the_saddle": "C–H 1.64 Å", "log10_prefactor": 15.0}, {"step": "Hf(CH3NCH2)* → Hf* + CH3NCH2*", "rev-vdW-DF2": [1.04, 1.27, -1.5, 0.9, 2.5], "r²SCAN+rVV10": [1.3, 1.51, -4.0, -1.3, 0.7], "optB88-vdW": [1.11, 1.31, -2.0, 0.5, 2.2], "RPBE": [1.51, 1.75, -6.6, -3.4, -1.1], "bonds_at_the_saddle": "Hf–N 3.95 Å", "log10_prefactor": 12.0}, {"step": "CH3NCH2* → CH3NCH2(g)", "times": "2", "values": "as above"}, {"step": "SiH3Cl(g) → SiH3Cl*", "times": "4", "rev-vdW-DF2": [-1.59, 0.0, 5.0, 5.0, 4.9], "r²SCAN+rVV10": [-1.66, 0.0, 5.0, 5.0, 4.9], "optB88-vdW": [-1.49, 0.0, 5.0, 5.0, 4.9], "RPBE": [-0.69, 0.0, 5.0, 5.0, 4.9]}, {"step": "SiH3Cl* → SiH2Cl* + H*", "times": "4", "rev-vdW-DF2": [0.01, 0.27, 11.1, 11.6, 11.9], "r²SCAN+rVV10": [0.07, 0.31, 10.7, 11.2, 11.6], "optB88-vdW": [0.0, 0.24, 11.5, 11.9, 12.1], "RPBE": [0.05, 0.23, 11.5, 11.9, 12.2], "bonds_at_the_saddle": "Si–H 2.04 Å", "log10_prefactor": 13.9}, {"step": "SiH2Cl* → SiHCl* + H*", "times": "4", "rev-vdW-DF2": [0.04, 0.31, 10.2, 10.8, 11.1], "r²SCAN+rVV10": [0.04, 0.3, 10.4, 10.9, 11.2], "optB88-vdW": [0.07, 0.37, 9.6, 10.2, 10.7], "RPBE": [0.07, 0.32, 10.2, 10.7, 11.1], "bonds_at_the_saddle": "Si–H 2.02 Å", "log10_prefactor": 13.5}, {"step": "SiHCl* → SiCl* + H*", "times": "4", "rev-vdW-DF2": [0.19, 0.45, 9.0, 9.8, 10.3], "r²SCAN+rVV10": [0.3, 0.59, 7.6, 8.6, 9.3], "optB88-vdW": [0.22, 8.7, 9.5, 10.0], "RPBE": [0.3, 0.53, 8.2, 9.0, 9.7], "bonds_at_the_saddle": "Si–H 2.13 Å", "log10_prefactor": 13.7}, {"step": "SiCl* → Cl* + Si*", "times": "2", "rev-vdW-DF2": [-0.46, 0.15, 11.3, 11.6, 11.8], "r²SCAN+rVV10": [-0.58, 0.17, 11.1, 11.4, 11.6], "optB88-vdW": [0.18, 11.0, 11.3, 11.5], "RPBE": [-0.55, 0.18, 10.9, 11.3, 11.5], "bonds_at_the_saddle": "Si–Cl 2.59 Å", "log10_prefactor": 12.9}, {"step": "SiCl* + Cl* → SiCl2*", "times": "2", "rev-vdW-DF2": [0.29, 0.39, 8.6, 9.3, 9.8], "r²SCAN+rVV10": [0.3, 7.7, 8.5, 9.2], "optB88-vdW": [0.36, 0.42, 8.2, 9.0, 9.5], "RPBE": [0.42, 0.53, 7.1, 8.1, 8.8], "bonds_at_the_saddle": "Si–Cl 2.88 Å", "log10_prefactor": 12.7}, {"step": "SiCl2* → SiCl2(g)", "times": "2", "rev-vdW-DF2": [2.66, 2.66, -10.6, -5.8, -2.5], "r²SCAN+rVV10": [2.86, 2.86, -12.6, -7.5, -4.0], "optB88-vdW": [2.62, 2.62, -10.1, -5.4, -2.2], "RPBE": [1.68, 1.68, -0.1, 2.8, 4.8], "log10_prefactor": 17.6}, {"step": "2 H* → H2*", "times": "13/2", "values": "as above"}, {"step": "H2* → H2(g)", "times": "13/2", "values": "as above"}, {"step": "Hf* → Hf(s)", "reaction_energy_eV": {"rev-vdW-DF2": -1.46, "r²SCAN+rVV10": -1.71, "optB88-vdW": -1.49, "RPBE": -1.51}}, {"step": "1/2 Hf(s) + Si* → 1/2 HfSi2(s)", "times": "2", "reaction_energy_eV": {"rev-vdW-DF2": -0.97, "r²SCAN+rVV10": -1.07, "optB88-vdW": -0.96, "RPBE": -0.96}}]}]}, "competing_reactions": {"fastest_steps_of_each_reactant_and_ligand": {"Hf(N(CH3)2)4*": [{"step": "Hf(N(CH3)2)4* → Hf(N(CH3)2)3* + N(CH3)2*", "values": "as above"}, {"step": "Hf(N(CH3)2)4* → Hf(CH3NCH2)(N(CH3)2)3* + H*", "rev-vdW-DF2": [-0.2, 0.86, 5.5, 6.8, 7.8], "r²SCAN+rVV10": [-0.17, 0.94, 4.6, 6.1, 7.1], "optB88-vdW": [-0.14, 0.92, 4.9, 6.3, 7.3], "RPBE": [-0.02, 0.94, 4.7, 6.1, 7.2], "bonds_at_the_saddle": "C–H 1.65 Å", "log10_prefactor": 14.4}, {"step": "Hf(N(CH3)2)4* + H* → Hf(N(CH3)2)3* + HN(CH3)2*", "note": "Its top is the highest of several saddles.", "rev-vdW-DF2": [-0.87, 1.03, 2.1, 4.0, 5.4], "r²SCAN+rVV10": [-0.91, 1.09, 1.5, 3.6, 5.0], "optB88-vdW": [-0.85, 1.07, 1.7, 3.7, 5.1], "RPBE": [-1.49, 0.96, 2.8, 4.6, 5.9], "bonds_at_the_saddle": "Hf–N 2.37 Å, N–H 1.42 Å", "log10_prefactor": 13.1}, {"step": "Hf(N(CH3)2)4* → Hf(N(CH3)2)4(g)", "rev-vdW-DF2": [2.79, 2.79, -5.1, -0.1, 3.4], "r²SCAN+rVV10": [3.09, 3.09, -8.2, -2.7, 1.2], "optB88-vdW": [2.88, 2.88, -6.0, -0.8, 2.8], "RPBE": [-0.2, 0.0, 13.0, 13.1, 13.1], "log10_prefactor": 24.5}], "SiH3Cl*": [{"step": "SiH3Cl* → SiH3* + Cl*", "rev-vdW-DF2": [-0.42, 0.02, 12.5, 12.5, 12.6], "r²SCAN+rVV10": [-0.46, 0.03, 12.4, 12.4, 12.5], "optB88-vdW": [0.02, 12.5, 12.6, 12.6], "RPBE": [-0.52, 0.03, 12.4, 12.5, 12.5], "bonds_at_the_saddle": "Si–Cl 2.56 Å", "log10_prefactor": 12.7}, {"step": "SiH3Cl* → SiH2Cl* + H*", "values": "as above"}, {"step": "SiH3Cl* → SiH3Cl(g)", "rev-vdW-DF2": [1.59, 1.59, 0.4, 3.3, 5.2], "r²SCAN+rVV10": [1.66, 1.66, -0.4, 2.6, 4.7], "optB88-vdW": [1.49, 1.49, 1.4, 4.1, 5.9], "RPBE": [0.69, 0.69, 10.0, 11.2, 12.0], "log10_prefactor": 17.2}], "N(CH3)2*": [{"step": "N(CH3)2* → CH3NCH2* + H*", "values": "as above"}]}, "the_precursor_alone": {"about": "One dose and purge of the precursor on the clean face at 400 °C, in rev-vdW-DF2's simulation.", "gases_given_off_less_taken_up_per_nm2": {"H2(g)": 16, "CH3NCH2(g)": 8.3, "Hf(N(CH3)2)4(g)": -3.2, "HCN(g)": 2.5, "HN(CH3)2(g)": 0.074, "C2H2(g)": 0.025}, "left_on_each_nm2": {"C2*": 3.3, "N*": 2.1}, "one_of_its_routes": "2 HfSi(s) + Hf(N(CH3)2)4(g) → Hf3Si2(s) + 4 CH3NCH2(g) + 2 H2(g)", "steps": [{"step": "Hf(N(CH3)2)4(g) → Hf(N(CH3)2)4*", "values": "as above"}, {"step": "Hf(N(CH3)2)4* → Hf(N(CH3)2)3* + N(CH3)2*", "values": "as above"}, {"step": "Hf(N(CH3)2)3* → Hf(N(CH3)2)2* + N(CH3)2*", "values": "as above"}, {"step": "Hf(N(CH3)2)2* → Hf(CH3NCH2)(N(CH3)2)* + H*", "values": "as above"}, {"step": "Hf(CH3NCH2)(N(CH3)2)* → Hf(N(CH3)2)* + CH3NCH2*", "values": "as above"}, {"step": "Hf(N(CH3)2)* → Hf(CH3NCH2)* + H*", "values": "as above"}, {"step": "Hf(CH3NCH2)* → Hf* + CH3NCH2*", "values": "as above"}, {"step": "N(CH3)2* → CH3NCH2* + H*", "times": "2", "values": "as above"}, {"step": "CH3NCH2* → CH3NCH2(g)", "times": "4", "values": "as above"}, {"step": "2 H* → H2*", "times": "2", "values": "as above"}, {"step": "H2* → H2(g)", "times": "2", "values": "as above"}, {"step": "Hf* → Hf(s)", "values": "as above"}, {"step": "3 HfSi(s) → Hf3Si2(s) + Si*", "times": "2/3", "reaction_energy_eV": {"rev-vdW-DF2": 1.0, "r²SCAN+rVV10": 1.15, "optB88-vdW": 0.97, "RPBE": 1.0}}, {"step": "1/2 Hf(s) + Si* → 1/2 HfSi2(s)", "times": "2", "values": "as above"}, {"step": "3/4 HfSi2(s) → 1/4 Hf3Si2(s) + Si*", "times": "4/3", "reaction_energy_eV": {"rev-vdW-DF2": 0.41, "r²SCAN+rVV10": 0.43, "optB88-vdW": 0.4, "RPBE": 0.39}}]}, "by_thermodynamics": {"about": "Each reactant's most favourable overall reaction by itself or with the film, whatever its rate, among the calculated solids and this network's gases, by rev-vdW-DF2's free energy at 300 °C.", "Hf(N(CH3)2)4": {"reaction": "22 HfSi(s) + Hf(N(CH3)2)4(g) → 11 HfSi2(s) + 8 HfC(s) + 4 HfN(s) + 12 H2(g)", "electronic energy, and free energy at 200, 300 and 400 °C with each gas at 1 bar, in eV": {"rev-vdW-DF2": [-8.68, -17.32, -18.51, -19.75], "r²SCAN+rVV10": [-7.65, -16.3, -17.49, -18.73], "optB88-vdW": [-9.53, -18.18, -19.36, -20.61], "RPBE": [-3.01, -11.66, -12.85, -14.09]}, "agreement": "The functionals agree on the sign at 300 °C, where they differ by up to 6.51 eV, or 38% of its mean size."}, "SiH3Cl": {"reaction": "3/2 HfSi(s) + SiH3Cl(g) → 5/4 HfSi2(s) + 1/4 HfCl4(g) + 3/2 H2(g)", "electronic energy, and free energy at 200, 300 and 400 °C with each gas at 1 bar, in eV": {"rev-vdW-DF2": [-0.55, -0.94, -1.0, -1.08], "r²SCAN+rVV10": [-0.42, -0.8, -0.87, -0.94], "optB88-vdW": [-0.47, -0.85, -0.91, -0.99], "RPBE": [-0.34, -0.72, -0.79, -0.86]}, "agreement": "The functionals agree on the sign at 300 °C, where they differ by up to 0.21 eV, or 24% of its mean size."}}, "decomposition_in_the_gas": {"method": "Single points in Gaussian bases in our DFT code, on PBE0-D3(BJ) structures, for the single steps that a search with the learned potential OrbMol-v2 found likeliest. Saddles have transition-state theory's rates, and bonds that break without one a ceiling, from rejoining at every collision. The rates are for 10 Pa of the vapour in 100 Pa of N2, and are forward ones alone, so less is lost where the products rejoin. Surfaces, chains and routes of several steps aren't counted, and can be far faster. Against 5 measured rates of silanes' and aluminium alkyls' eliminations at high pressure, the rates were off by a mean factor of 18.1 in ωB97M-V, 19.8 in PBE0-D3(BJ) and 86.0 in r²SCAN-D4. As free-energy barriers, in ωB97M-V, 8 differences between them of over 0.2 eV (0.68 on average) were 29% off, and 100% had the right sign. So ωB97M-V missed our pass mark (tenfold, with differences under 50% off and 85% right in sign). No transition metal's rate was checked, nor the slowing at low pressure. These rates aren't in the simulation.", "Hf(N(CH3)2)4": {"fastest_at_400_°C": "Hf(N(CH3)2)4 → HfH(N(CH3)2)3 + CH3NCH2", "log10 of the calculated channels' forward rate per second at 200, 300 and 400 °C": {"ωB97M-V": [-6.4, -2.9, -0.3], "PBE0-D3(BJ)": [-7.8, -3.7, -0.5], "r²SCAN-D4": [-6.8, -3.3, -0.6], "ωB97M(2)": [-6.7, -3.2, -0.6]}}, "SiH3Cl": {"fastest_at_400_°C": "SiH3Cl → SiHCl + H2", "log10 of the calculated channels' forward rate per second at 200, 300 and 400 °C": {"ωB97M-V": [-16.1, -11.2, -7.7], "PBE0-D3(BJ)": [-14.9, -10.2, -6.9], "r²SCAN-D4": [-14.4, -9.8, -6.6], "ωB97M(2)": [-17.2, -12.1, -8.5], "CCSD(T)": [-16.5, -11.5, -8.0]}}}}, "simulated_growth": {"about": "Simulated every 25 °C. Growth is the metal's atoms a nm² in the last cycle, and counts from 0.15. It's unlimited, as in chemical vapour deposition, if it's over 30 or if a dose of the precursor by itself still deposits over a quarter as much after 200 to 1,900 s of it, on the shared steps, which lack any traps or routes that this cycle's add. That deposit may then still be changing, by tenfold or more. What one reactant deposits otherwise is named at about that share, and etching is a net loss of the metal. Such rates assume an endless supply of gas. Self-limited growth needn't be saturated, since the cycle may clear the residues that stop a reactant by itself. A window is where growth is self-limited, the metal's share of the deposit is within 9 at.% of the film's, the precursor doesn't go on depositing with its residues, and no foreign solid is named. One is named only if it's favoured at the end of every dose (in unlimited growth, of the precursor's), among the elements and the incomplete set of compounds, nearly all binary, that were calculated. The face also has to hold over one atom a nm² of each of its foreign elements, even if only in whole ligands, so a solid may be favoured within a window too. Of several, the one that gains most for each of its atoms is named, though another may be more stable. All four functionals put every checked deposition from a halide, a carbonyl or RuO4 too far uphill, by about half of its enthalpy's mean size, so a lack of growth, or etching, may be false even where they agree.", "doubt": "Any metal from the precursor by itself grows at this compound face's rates, though it would soon cover the face, so such growth may be false. The precursor's carbon has no sink in the model's main runs, so any that stays shuts the face, and limits the growth by assumption. A lack of deposition by the precursor alone, or a window's upper end, is therefore no sign that it's stable. In the other limit, if its carbon can also become graphite with no barrier, which may be too easy, the precursor alone first goes on depositing at 250 °C in rev-vdW-DF2. Only bare C atoms and chains become graphite, so any other fragments can jam the face, and delay that by over 100 K. ", "rev-vdW-DF2": {"outcomes": {"50 to 200 °C": "no growth of HfSi, with solid SiC favoured", "225 °C": "no growth of HfSi, with solid C favoured", "250 °C": "unlimited growth, off the film's composition, with solid C favoured; the precursor by itself deposits more if its residues can form HfC", "275 °C": "no growth of HfSi, with solid SiC favoured; the precursor by itself deposits more if its residues can form HfC", "300 to 325 °C": "no growth of HfSi, with solid SiC favoured", "350 °C": "no growth of HfSi, with solid SiC favoured; the precursor by itself deposits more if its residues can form HfC", "375 to 650 °C": "no growth of HfSi, with solid SiC favoured"}, "°C": [100, 150, 200, 250, 300, 350, 400], "Hf in a cycle": [0, 0, 0.014, 0.2, 0.059, 0.028, 0.023], "Si in a cycle": [0, 0, 0.028, 0.41, 0.12, 0.057, 0.047], "Hf from the precursor alone, with no sink for its carbon": [0, 0, 0, 0.14, 0.027, 0.02, 0.011], "the same if its residues can form solids": [0, 0, 0, 0.2, 0.12, 0.23, 0.027], "Hf from the precursor alone, if its residues can form solids, and its carbon graphite, with no barrier": [0, 0, 0, 0.21, 3.3, 24, 200], "still_changing_in_the_last_cycle": "250 to 300 and 400 to 450 °C", "earlier_cycles_that_did_grow_where_the_last_doesn't,_if_ten_or_more": {"275 °C": 21}, "C left in broken ligands by its first dose": [1.4, 1.1, 3.7, 4.4, 6.0, 6.6, 6.6], "at_225_°C_where_the_cycles_give_no_growth": {"left_on_each_nm2": {"Si*": 15, "Hf(CH3NCH2)(N(CH3)2)*": 1.7, "C2*": 0.74}, "most_limiting_step": "Hf(CH3NCH2)(N(CH3)2)* → Hf(N(CH3)2)* + CH3NCH2*, in the dose and purge of SiH3Cl. Its barrier on the bare face is 1.65 eV. Made ten times faster both ways, it raises the growth a few cycles later from 0.099 to 0.41, the most of 19 tried that pile up no residue. Over the last 20 of 200 more cycles the mean growth is 0.3 with that haste, and 0.09 without."}}, "r²SCAN+rVV10": {"outcomes": {"50 to 650 °C": "no growth of HfSi, with solid SiC favoured"}, "°C": [100, 150, 200, 250, 300, 350, 400], "Hf in a cycle": [0, 0, 0, 0, 0.078, 0.052, 0.028], "Si in a cycle": [0, 0, 0, 0, 0.16, 0.1, 0.055], "Hf from the precursor alone, with no sink for its carbon": [0, 0, 0, 0, 0.03, 0.022, 0.021], "the same if its residues can form solids": [0, 0, 0, 0, 0.03, 0.1, 0.044], "Hf from the precursor alone, if its residues can form solids, and its carbon graphite, with no barrier": [0, 0, 0, 0, 0.031, 0.53, 4.4], "still_changing_in_the_last_cycle": "325 to 350 and 475 to 525 °C", "earlier_cycles_that_did_grow_where_the_last_doesn't,_if_ten_or_more": {"325 °C": 16}, "C left in broken ligands by its first dose": [0.93, 0.89, 0.3, 2.3, 4.3, 4.9, 6.3], "at_400_°C_where_the_cycles_give_no_growth": {"left_on_each_nm2": {"Si*": 16, "C2*": 3.4, "N*": 2.4}, "most_limiting_step": "Hf(N(CH3)2)4* → Hf(N(CH3)2)3* + N(CH3)2*, in the dose and purge of Hf(N(CH3)2)4. Its barrier on the bare face is 0.48 eV. Made ten times faster both ways, it raises the growth a few cycles later from 0.027 to 0.23, the most of 26 tried that pile up no residue. Over the last 20 of 200 more cycles the mean growth is 0.26 with that haste, and 0.024 without."}}, "optB88-vdW": {"outcomes": {"50 to 225 °C": "no growth of HfSi, with solid SiC favoured", "250 °C": "unlimited growth, off the film's composition, with solid SiC favoured", "275 °C": "unlimited growth, off the film's composition, with solid C favoured; the precursor by itself deposits more if its residues can form HfC", "300 °C": "unlimited growth, off the film's composition, with solid SiC favoured; the precursor by itself deposits more if its residues can form HfC", "325 to 425 °C": "unlimited growth, off the film's composition, with solid C favoured; the precursor by itself deposits more if its residues can form HfC", "450 to 650 °C": "unlimited growth, off the film's composition, with solid SiC favoured; the precursor by itself deposits more if its residues can form HfC"}, "°C": [100, 150, 200, 250, 300, 350, 400], "Hf in a cycle": [0, 0, 0.0052, 0.19, 0.63, 0.59, 0.39], "Si in a cycle": [0, 0, 0.01, 0.37, 1.2, 1.2, 0.79], "Hf from the precursor alone, with no sink for its carbon": [0, 0, 0, 0.069, 0.2, 0.25, 0.29], "the same if its residues can form solids": [0, 0, 0, 0.082, 0.98, 0.87, 3.2], "Hf from the precursor alone, if its residues can form solids, and its carbon graphite, with no barrier": [0, 0, 0, 0.077, 0.79, 12, 100], "still_changing_in_the_last_cycle": "275 to 300 °C", "C left in broken ligands by its first dose": [0.33, 0.28, 3.1, 4.3, 5.6, 6.5, 6.6], "at_225_°C_where_the_cycles_give_no_growth": {"left_on_each_nm2": {"Si*": 15, "Hf(CH3NCH2)(N(CH3)2)*": 1.7, "C2*": 0.83, "N*": 0.59}, "most_limiting_step": "Hf(CH3NCH2)(N(CH3)2)* → Hf(N(CH3)2)* + CH3NCH2*, in the dose and purge of SiH3Cl. Its barrier on the bare face is 1.68 eV. Made ten times faster both ways, it raises the growth a few cycles later from 0.038 to 0.15, the most of 22 tried that pile up no residue. Over the last 20 of 200 more cycles the mean growth is 0.12 with that haste, and 0.034 without."}}, "RPBE": {"outcomes": {"50 to 650 °C": "no growth of HfSi"}, "°C": [100, 150, 200, 250, 300, 350, 400], "Hf in a cycle": [0, 0, 0, 0, 0, 0, 0], "Si in a cycle": [0, 0, 0, 0, 0, 0, 0], "Hf from the precursor alone, with no sink for its carbon": [0, 0, 0, 0, 0, 0, 0], "Hf from the precursor alone, if its residues can form solids, and its carbon graphite, with no barrier": [0, 0, 0, 0, 0, 0, 0], "C left in broken ligands by its first dose": [0, 0, 0, 0, 0, 0, 0], "at_400_°C_where_the_cycles_give_no_growth": {"left_on_each_nm2": {"Si*": 15}}}, "rev-vdW-DF2, if every adsorbate crowds every other": {"50 °C": "no growth of HfSi, with solid SiC favoured", "75 to 175 °C": "no growth of HfSi, with solid C favoured", "200 °C": "no growth of HfSi, with solid SiC favoured", "225 to 250 °C": "no growth of HfSi", "275 to 325 °C": "no growth of HfSi, with solid Si3N4 favoured; the precursor by itself deposits more if its residues can form Hf3N4", "350 to 375 °C": "no growth of HfSi, with solid Si3N4 favoured; the precursor by itself deposits more if its residues can form HfC", "400 to 500 °C": "no growth of HfSi; the precursor by itself deposits more if its residues can form HfC", "525 to 625 °C": "no growth of HfSi", "650 °C": "no growth of HfSi; the precursor by itself deposits more if its residues can form HfC"}, "rev-vdW-DF2, if a metal atom can join or leave the film with one halogen, as at a kink": {"50 to 200 °C": "no growth of HfSi, with solid SiC favoured", "225 °C": "no growth of HfSi, with solid C favoured", "250 °C": "unlimited growth, off the film's composition, with solid C favoured; the precursor by itself deposits more if its residues can form HfC", "275 °C": "no growth of HfSi, with solid SiC favoured; the precursor by itself deposits more if its residues can form HfC", "300 to 325 °C": "no growth of HfSi, with solid SiC favoured", "350 °C": "no growth of HfSi, with solid SiC favoured; the precursor by itself deposits more if its residues can form HfC", "375 to 650 °C": "no growth of HfSi, with solid SiC favoured"}}, "one_simulated_cycle": {"about": "Cycle 100 of rev-vdW-DF2's simulation at 250 °C, on each nm². Only the largest amounts are given.", "doses": [{"dose": "Hf(N(CH3)2)4", "gases_given_off_less_taken_up": {"CH3NCH2(g)": 0.53, "H2(g)": 0.36, "Hf(N(CH3)2)4(g)": -0.2, "HCN(g)": 0.0097}, "left_after_its_purge": {"Si*": 15, "C2*": 2.9, "N*": 2.1, "Hf(CH3NCH2)(N(CH3)2)*": 0.6}, "change_in_solids": {"HfSi(s)": 0.1, "HfSi2(s)": -0.038}}, {"dose": "SiH3Cl", "gases_given_off_less_taken_up": {"H2(g)": 0.92, "SiH3Cl(g)": -0.67, "CH3NCH2(g)": 0.26, "SiCl2(g)": 0.16, "HCl(g)": 0.14, "SiH2Cl2(g)": 0.094, "HCN(g)": 0.0086}, "left_after_its_purge": {"Si*": 15, "C2*": 2.9, "N*": 2.1, "Hf(CH3NCH2)(N(CH3)2)*": 0.47}, "change_in_solids": {"HfSi2(s)": 0.24, "HfSi(s)": -0.1}}], "atoms_still_piling_up_in_each_cycle": {"C": 0.008}}, "simulated_window_up_to_400_°C": {"rev-vdW-DF2": "none", "r²SCAN+rVV10": "none", "optB88-vdW": "none", "RPBE": "none", "agreement": "No functional has one.", "rev-vdW-DF2, if every adsorbate crowds every other": "none", "rev-vdW-DF2, if the steps whose tops weren't found have no barrier": "none", "rev-vdW-DF2, if a metal atom can join or leave the film with one halogen, as at a kink": "none"}}